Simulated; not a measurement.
{"formula": "CmSiBO5", "space_group": "P3_1", "property": "refractive index and optical absorption", "method": {"name": "r²SCAN by independent particles, moved to HSE06's gap, without excitons, local fields, phonons or spin–orbit coupling", "program": "dft", "known_error": "We have no test on magnets, and in our tests on 54 other crystals with direct gaps over 1.2 eV, it missed the refractive index measured below the gap by 3% on average."}, "notes": ["In a magnet one shift for all transitions is crude, and those within an ion's own shell, which colour many such crystals, are missing. If p, d or f levels of Cm form a band edge, spin–orbit coupling mixes them, which can brighten a weak or forbidden transition, though not one that parity forbids, and can shrink the spread between polarisations. r²SCAN misplaces the f levels of Cm, so the transitions from or to them are unreliable.", "Spin–orbit coupling, which is left out, narrows the band gap by an estimated 0.60 eV, and may move the onsets by as much.", "The onsets share the error of HSE06's gap. We have no test on such magnets, and in our tests on four magnetic dioxides of actinides HSE06 missed the measured gap by 0.3 eV on average.", "The remaining notes are on the crystal's structure and ground state.", "Nearly all the compounds of Cm from which the hull is built are copies of like elements' compounds, so a missing competing phase is likelier than usual.", "The gap in r²SCAN is typically 20 to 30% too narrow, by our tests.", "With spin–orbit coupling a gap in r²SCAN is usually too narrow, so it needn't be nearer the real one than the gap without.", "r²SCAN can choose the wrong magnetic order, or give one to a crystal that really has none."], "caution": "The crystal's structure or ground state is in some doubt; see the notes after the results.", "values": {"refractive_index_at_long_wavelengths": 1.76, "electronic_permittivity": 3.11, "refractive_index_at_589_nm": 1.78, "refractive_index_at_589_nm_by_polarisation": {"across c": 1.77, "along c": 1.79}, "birefringence_at_long_wavelengths": 0.016, "birefringence_at_589_nm": 0.016, "abbe_number": 78, "onset_of_direct_absorption_at_1_per_μm_eV": 6.74, "onset_above_band_gap_eV": 0.19, "onset_of_direct_absorption_at_10_per_μm_eV": 7.99, "direct_absorption_at_589_nm_per_μm": 0, "efficiency_of_an_ideal_solar_cell_0.5_μm_thick_by_direct_absorption_percent": 0.0}, "structure": {"cell": {"a": 6.807, "c": 6.616}, "sites": [["Cm", "3a", 0.0012, 0.4172, 0], ["Si", "3a", 0.0011, 0.4195, 0.4972], ["B", "3a", 0.1163, 0.1002, 0.3617], ["O", "3a", 0.0682, 0.0128, 0.5648], ["O", "3a", 0.139, 0.3321, 0.3482], ["O", "3a", 0.1476, 0.605, 0.6655], ["O", "3a", 0.3523, 0.1573, 0.3062], ["O", "3a", 0.5227, 0.3877, 0.6667]], "relaxed_in": "r²SCAN", "starting_structure": "a guess, made by putting other elements into another crystal's structure, with its cell estimated from like compounds, by learned potentials and a fit to DFT's volumes"}, "ground_state": {"method": "r²SCAN", "program": "dft", "energy_above_hull_meV_per_atom": 0, "magnetic_order": "ferrimagnetic", "kind_of_order_is_decided_in_this_method": false}, "notes_on_the_results": {"notes": ["Every transition is moved up by 2.24 eV, which makes the least direct gap 6.63 eV, as in HSE06. The band gap in HSE06 is 6.56 eV, and without a phonon or the flip of a spin nothing is absorbed between the two.", "The transition across r²SCAN's least direct gap, at M, is forbidden or nearly so: its Kane energy 2|p|²/m is under 0.01 eV. The first transition at that point whose mean Kane energy is 1 eV or more lies 2.73 eV higher.", "Some polarisation reaches 1 per μm at 6.71 eV, and at 6.83 eV all of them do, a spread of 0.11 eV. By axis, it is first reached at 6.74 eV across c and 6.77 eV along c.", "Up to 14 eV, the mean ε₂, smoothed by 0.1 eV, has peaks of 3.1 at 9.4 eV and 3.6 at 11.4 eV.", "The remaining notes are on the crystal's structure and ground state.", "The magnetic order is undecided, since the lowest states are too close to rank with confidence."]}, "run_times": {"this_property": ["HSE06 single point with band energies (24 atoms, 3×3×3 k-mesh, bands at 7 k-points, spin-polarised): 6.1 min on 16 vCPUs (Intel Xeon).", "r²SCAN single point with independent-particle optics, 2 runs (24 atoms, 150 k-points, spin-polarised): 70 s (1 k-point for the optics, 75 empty bands) and 6.2 min (99 empty bands, k·p interpolation between the k-points) on 16 vCPUs (AMD EPYC).", "Together these used 3.6 vCPU-hours."]}}